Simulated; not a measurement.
{"formula": "BaPtF6", "space_group": "R-3m", "property": "relaxed structure and formation energy", "method": {"name": "r²SCAN", "program": "our DFT code", "known_error": "On oxides and halides in our tests, it missed measured formation enthalpies by 0.07 eV per atom and volumes by 1% on average. Its competing phases and elements may have used any of our builds. Put on one zero, their energies agreed within 0.13 meV per atom in nine of ten, but about one magnetic run in fifty ended in another state."}, "notes": ["A learned potential took the relaxation's first steps, and DFT finished it. No distortion of lower symmetry was looked for, except any that an order of spins or orbitals brings, so the crystal may be unstable against one.", "The values with spin–orbit coupling rest on a further run, with no atom moved. All the others leave it out. In our tests on six compounds, our DFT code and VASP differed by 0.01 eV per atom on average in the coupling's effect on the formation energy.", "The hull is built from a list of measured and predicted phases of these elements, in the same method. Most of those were relaxed by a learned potential and then loosely by DFT, which in a few left the potential's cell as it was.", "In our tests the cohesive energies of 22 transition metals missed by 0.4 eV per atom on average, and a compound carries its elements' errors in proportion.", "The formation energy is relative to bcc Ba, fcc Pt and F₂ molecules.", "In our tests on compounds of Rh, Ir, Pd, Pt or Au with oxygen or a halogen, the gap in r²SCAN was typically 30 to 50% narrower than HSE06's, which may itself be too wide.", "With spin–orbit coupling a gap in r²SCAN is usually too narrow, so it needn't be nearer the real one than the gap without."], "structure": {"cell": {"a": 7.488, "c": 7.263}, "sites": [["Ba", "3a", 0, 0, 0], ["Pt", "3b", 0, 0, 0.5], ["F", "18h", 0.117, 0.883, 0.6671]], "relaxed_in": "r²SCAN", "before_relaxation": {"source": "a calculated one from the Open Quantum Materials Database", "space_group": "R-3m", "cell": {"a": 7.32, "c": 7.161}, "sites": [["Ba", "3a", 0, 0, 0], ["Pt", "3b", 0, 0, 0.5], ["F", "18h", 0.12, 0.88, 0.6714]]}}, "values": {"formation_energy_eV_per_atom": -2.67, "energy_above_hull_meV_per_atom": 5, "cohesive_energy_eV_per_atom": 4.29, "band_gap_eV": 3.11, "gap_is_direct": false, "least_direct_gap_eV": 3.16, "density_g_per_cm3": 6.31, "volume_Å3_per_atom": 14.69, "magnetic_order": "none", "formation_energy_with_spin_orbit_eV_per_atom": -2.688, "band_gap_with_spin_orbit_eV": 2.86, "least_direct_gap_with_spin_orbit_eV": 2.96, "dimensions_of_bonding": 3, "is_polar": false, "nearest_neighbours_Å": {"Pt–F": 1.94, "Ba–F": 2.81}, "neighbours": {"Ba": "12 F (6 at 2.81 and 6 at 2.85 Å)", "Pt": "6 F at 1.94 Å [PtF₆ octahedron, angles 85 to 95°]", "F": "1 Pt at 1.94 Å and 2 Ba at 2.81 and 2.85 Å"}, "shortest_distances_of_other_pairs_Å": {"Ba–Pt": 3.63}, "lowest_mixture_of_other_formulas": [{"formula": "PtF4", "space_group": "Fdd2", "share_of_atoms": 0.625, "formation_energy_eV_per_atom": -1.44, "structure_is_from": "the Materials Project"}, {"formula": "BaF2", "space_group": "Fm-3m", "share_of_atoms": 0.375, "formation_energy_eV_per_atom": -4.183, "structure_is_from": "the Materials Project"}], "energy_above_that_mixture_meV_per_atom": -201}, "notes_on_the_results": {"notes": ["Through its 12 F, Ba shares faces with 2 Pt, edges with 6 Ba, and corners with 6 Pt. Through its 6 F, Pt shares faces with 2 Ba, and corners with 6 Ba.", "The crystal lies 5 meV per atom above another structure of this formula, one from OQMD in space group R-3. That structure has a formation energy of −2.676 eV per atom and 14.2 Å³ per atom, and is listed with 8 atoms in its primitive cell. On its own mesh of k-points, that structure's gap is 3.2 eV in r²SCAN.", "The relaxed crystal is itself among the listed phases, one built by analogy with a form of BaNiF₆.", "No moments survive from a start with parallel spins.", "The band gap is indirect, from the zone-boundary point k = (0.5, 0.5, 0) to Γ. The least direct gap lies at the zone-boundary point k = (0.5, 0.5, 0). Here k is in the reciprocal axes of the conventional cell."]}, "run_times": {"relaxation_and_ground_state": ["The learned potential PET-MAD, first guess at the structure, which DFT may not use (8 atoms): 13 s on 4 vCPUs (Intel Xeon).", "Our DFT code, r²SCAN single point, 3 runs (8 atoms): from 5 s (100 k-points, spin-polarised) to 5 s (54 k-points) on 4 vCPUs (AMD EPYC), summing to 15 s.", "Our DFT code, r²SCAN relaxation (8 atoms, 100 k-points, 6 steps): 10 s on 4 vCPUs (AMD EPYC).", "Our DFT code, r²SCAN single point with band energies, 2 runs (8 atoms, 100 k-points): 5 s (bands at 8 k-points) and 13 s (bands at 82 k-points) on 4 vCPUs (AMD EPYC).", "Our DFT code, r²SCAN+SOC single point with band energies (8 atoms, 54 k-points, bands at 8 k-points): 11 s on 4 vCPUs (AMD EPYC).", "Our DFT code, r²SCAN+SOC single point with band energies (8 atoms, 54 k-points, with a search for the band edges over many further k-points): 6 s on 16 vCPUs (Intel Xeon).", "Together these used 6.1 vCPU-minutes."]}}